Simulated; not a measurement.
{"formula": "Ba4SrCa8", "space_group": "R-3m", "property": "electric field gradients and quadrupole couplings", "method": {"name": "r²SCAN", "program": "dft", "known_error": "In our tests on 74 crystals, 83 quadrupole couplings of various elements lay typically 10% from the measured ones, and within 25% four times in five, though small ones can be far off."}, "notes": ["The gradients are for atoms at rest. Vzz is the tensor's principal value of largest size. A coupling is the size of eQVzz/h, for the isotope's tabulated quadrupole moment Q (Stone, IAEA, INDC(NDS)-0833, 2021). A site's number counts its element's sites in the structure's order."], "values": {"sites": {"Ba1": {"Vzz_1e21_V_per_m2": -2.69, "asymmetry": 0.0, "Vzz_axis": "along c (towards a neighbouring Ca)", "isotope": "137Ba", "quadrupole_coupling_size_MHz": 15.4, "highest_NQR_line_MHz": 7.68}, "Ba2": {"Vzz_1e21_V_per_m2": 0.02}, "Sr": {"Vzz_1e21_V_per_m2": -0.67, "asymmetry": 0.0, "isotope": "87Sr", "quadrupole_coupling_size_MHz": 4.93, "highest_NQR_line_MHz": 0.821}, "Ca1": {"Vzz_1e21_V_per_m2": 0.3, "asymmetry": 0.0, "isotope": "43Ca", "quadrupole_coupling_size_MHz": 0.299, "highest_NQR_line_MHz": 0.064}, "Ca2": {"Vzz_1e21_V_per_m2": 0.52, "asymmetry": 0.0, "isotope": "43Ca", "quadrupole_coupling_size_MHz": 0.518, "highest_NQR_line_MHz": 0.111}, "Ca3": {"Vzz_1e21_V_per_m2": -0.76, "asymmetry": 0.0, "isotope": "43Ca", "quadrupole_coupling_size_MHz": 0.748, "highest_NQR_line_MHz": 0.16}, "Ca4": {"Vzz_1e21_V_per_m2": -0.17, "asymmetry": 0.0, "isotope": "43Ca", "quadrupole_coupling_size_MHz": 0.169, "highest_NQR_line_MHz": 0.036}}}, "structure": {"cell": {"a": 6.541, "c": 52.419}, "sites": [["Ba", "6c", 0, 0, 0.1534], ["Ba", "6c", 0, 0, 0.3849], ["Sr", "3a", 0, 0, 0], ["Ca", "6c", 0, 0, 0.0781], ["Ca", "6c", 0, 0, 0.2322], ["Ca", "6c", 0, 0, 0.3068], ["Ca", "6c", 0, 0, 0.4611]], "relaxed_in": "r²SCAN", "starting_structure": "a calculated one from the Alexandria database"}, "ground_state": {"method": "r²SCAN", "program": "dft", "energy_above_hull_meV_per_atom": 36, "magnetic_order": "none"}, "notes_on_the_results": {"notes": ["At Sr, Ca1, Ca2, Ca3 and Ca4, a coarser mesh of k-points may change the gradient by up to a quarter, or by 0.04 × 10²¹ V/m² where it is small.", "At Ba2 the asymmetry comes out as 0.00, with Vzz along c (towards a neighbouring Ca), and 137Ba's coupling and highest NQR line as 0.117 and 0.058 MHz. Only Vzz is given as a value, and it shows only that the gradient is near zero, since in a metal so small a one may be mostly the k-mesh's noise."]}, "run_times": {"this_property": ["r²SCAN single point with electric field gradients, 2 runs (13 atoms): 10 s (169 k-points) and 17 s (392 k-points) on 16 vCPUs (AMD EPYC)."]}}